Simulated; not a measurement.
{"series": "Wet etching by HF, with 3 further water molecules: Si(SiH₃)(OH)R–H", "what_changes": "the group R on the centre", "about": "These values are gathered from the members' own records, and the series may have further members that aren't given here. A pair of members is compared in the methods that have both. The methods disagree on it if two put it in opposite orders, each by more than any stated margin, and it's otherwise too close to tell if one is within that margin. Signs are counted likewise. A percentage is null where the mean size is within the margin. Agreement between methods doesn't show that they're right.", "quantities": [{"quantity": "the free-energy barrier at 25 °C, in kJ/mol, as the largest rise from the separate reactants, their complex or an intermediate", "methods_and_checks": ["Each cluster is a free molecule, whose name gives the bond that breaks after a dash, or as atoms 1 and 2 of its SMILES, and one step's rate isn't a film's etch rate. The functionals' values are def2-TZVPD single points by PySCF 2.15.1, in SMD water unless another continuum is named, on B3LYP-D4's structures, which a learned potential proposed, and with B3LYP-D4's vibrations. Any CCSD(T) is Psi4 1.11's DLPNO, with MP2's correction to the basis limit and ωB97M-V's solvation. The separate reactants are the cluster alone, and the etchant with its waters, each at 1 mol/L but for water, which is pure. Every method's barrier is along the path whose top is the lowest found by ωB97M-V, though it may start from a minimum beside that path, and every method's highest free energy is on that same path, which needn't be the lowest by the other methods. These calculations missed their check against measurements. ωB97M-V's barriers are 13 kJ/mol (17%) off on average for molecules in water, and order 49 of 53 clearly different pairs rightly, but its differences are about as far off as the measured ones are large. Against films' etch rates it's 27 kJ/mol (30%) off for Si, Ge and their compounds, and 44 (54%) too low for metals' oxides. It orders only 24 of 35 clear pairs of films rightly, and wrongly makes nitride faster than silica in dilute HF, and Ge slower than Si in H₂O₂."]}, {"quantity": "the path's highest free energy above the separate reactants at 25 °C, in kJ/mol", "methods_and_checks": ["Each cluster is a free molecule, whose name gives the bond that breaks after a dash, or as atoms 1 and 2 of its SMILES, and one step's rate isn't a film's etch rate. The functionals' values are def2-TZVPD single points by PySCF 2.15.1, in SMD water unless another continuum is named, on B3LYP-D4's structures, which a learned potential proposed, and with B3LYP-D4's vibrations. Any CCSD(T) is Psi4 1.11's DLPNO, with MP2's correction to the basis limit and ωB97M-V's solvation. The separate reactants are the cluster alone, and the etchant with its waters, each at 1 mol/L but for water, which is pure. Every method's barrier is along the path whose top is the lowest found by ωB97M-V, though it may start from a minimum beside that path, and every method's highest free energy is on that same path, which needn't be the lowest by the other methods. These calculations missed their check against measurements. ωB97M-V's barriers are 13 kJ/mol (17%) off on average for molecules in water, and order 49 of 53 clearly different pairs rightly, but its differences are about as far off as the measured ones are large. Against films' etch rates it's 27 kJ/mol (30%) off for Si, Ge and their compounds, and 44 (54%) too low for metals' oxides. It orders only 24 of 35 clear pairs of films rightly, and wrongly makes nitride faster than silica in dilute HF, and Ge slower than Si in H₂O₂."], "members": [{"member": "Si(SiH₃)₂(OH)–H", "ωB97M-V": 65.5, "PBE0-D3(BJ)": 62.6, "r²SCAN-D4": 55.8, "LC-ωPBE-D3(BJ)": 68.5, "CCSD(T)": 76.3, "ωB97M-V in C-PCM": 70.5}, {"member": "Si(GeH₃)(SiH₃)(OH)–H", "ωB97M-V": 68.0, "PBE0-D3(BJ)": 61.7, "r²SCAN-D4": 53.1, "LC-ωPBE-D3(BJ)": 70.5, "ωB97M-V in C-PCM": 74.5}, {"member": "Si(SiH₃)(SnH₃)(OH)–H", "ωB97M-V": 67.4, "PBE0-D3(BJ)": 60.5, "r²SCAN-D4": 52.3, "LC-ωPBE-D3(BJ)": 70.0, "ωB97M-V in C-PCM": 74.4}, {"member": "Si(SiH₃)(CH₃)(OH)–H", "ωB97M-V": 71.0, "PBE0-D3(BJ)": 69.7, "r²SCAN-D4": 63.0, "LC-ωPBE-D3(BJ)": 74.5, "CCSD(T)": 84.1, "ωB97M-V in C-PCM": 77.3}, {"member": "Si(SiH₃)(NH₂)(OH)–H", "ωB97M-V": 56.8, "PBE0-D3(BJ)": 53.2, "r²SCAN-D4": 43.6, "LC-ωPBE-D3(BJ)": 57.7, "CCSD(T)": 70.5, "ωB97M-V in C-PCM": 65.3}, {"member": "Si(OSiH₃)(SiH₃)(OH)–H", "ωB97M-V": 69.5, "PBE0-D3(BJ)": 65.5, "r²SCAN-D4": 49.6, "LC-ωPBE-D3(BJ)": 74.2, "CCSD(T)": 79.4, "ωB97M-V in C-PCM": 76.4}, {"member": "Si(BH₃⁻)(SiH₃)(OH)–H", "ωB97M-V": 109.4, "PBE0-D3(BJ)": 105.6, "r²SCAN-D4": 94.6, "LC-ωPBE-D3(BJ)": 110.9, "CCSD(T)": 123.3, "ωB97M-V in C-PCM": 122.7}, {"member": "Si(SiH₃)(PH₂)(OH)–H", "ωB97M-V": 67.0, "PBE0-D3(BJ)": 57.5, "r²SCAN-D4": 46.5, "LC-ωPBE-D3(BJ)": 68.3, "CCSD(T)": 75.0, "ωB97M-V in C-PCM": 69.6}, {"member": "Si(AsH₂)(SiH₃)(OH)–H", "ωB97M-V": 67.0, "PBE0-D3(BJ)": 58.4, "r²SCAN-D4": 53.0, "LC-ωPBE-D3(BJ)": 68.2, "ωB97M-V in C-PCM": 71.0}], "agreement": {"margin": 4.0, "all methods": {"on_each_member's_sign": {"agree": 9, "disagree": 0}, "on_each_pair's_order": {"agree": 15, "disagree": 1, "too_close_to_tell": 20}}, "PBE0-D3(BJ) against ωB97M-V": {"on_each_member's_sign": {"agree": 9, "disagree": 0}, "on_each_pair's_order": {"agree": 16, "disagree": 0, "too_close_to_tell": 20}, "mean_difference": -5.21, "mean_absolute_difference_as_percent_of_the_mean_size": 7.3, "mean_absolute_difference_in_changes_between_members_as_percent_of_their_mean_size": 25.3}, "r²SCAN-D4 against ωB97M-V": {"on_each_member's_sign": {"agree": 9, "disagree": 0}, "on_each_pair's_order": {"agree": 15, "disagree": 0, "too_close_to_tell": 21}, "mean_difference": -14.5, "mean_absolute_difference_as_percent_of_the_mean_size": 20.3, "mean_absolute_difference_in_changes_between_members_as_percent_of_their_mean_size": 36.6}, "LC-ωPBE-D3(BJ) against ωB97M-V": {"on_each_member's_sign": {"agree": 9, "disagree": 0}, "on_each_pair's_order": {"agree": 16, "disagree": 0, "too_close_to_tell": 20}, "mean_difference": 2.36, "mean_absolute_difference_as_percent_of_the_mean_size": 3.3, "mean_absolute_difference_in_changes_between_members_as_percent_of_their_mean_size": 11.4}, "ωB97M-V in C-PCM against ωB97M-V": {"on_each_member's_sign": {"agree": 9, "disagree": 0}, "on_each_pair's_order": {"agree": 16, "disagree": 0, "too_close_to_tell": 20}, "mean_difference": 6.68, "mean_absolute_difference_as_percent_of_the_mean_size": 9.4, "mean_absolute_difference_in_changes_between_members_as_percent_of_their_mean_size": 26.1}, "CCSD(T) against ωB97M-V": {"on_each_member's_sign": {"agree": 6, "disagree": 0}, "on_each_pair's_order": {"agree": 10, "disagree": 0, "too_close_to_tell": 5}, "mean_difference": 11.6, "mean_absolute_difference_as_percent_of_the_mean_size": 15.8, "mean_absolute_difference_in_changes_between_members_as_percent_of_their_mean_size": 15.3}}}, {"quantity": "the free energy of the whole reaction with the neutral reagent, between separate molecules with no explicit water at 25 °C, in kJ/mol", "methods_and_checks": ["Each cluster is a free molecule, whose name gives the bond that breaks after a dash, or as atoms 1 and 2 of its SMILES, and one step's rate isn't a film's etch rate. The functionals' values are def2-TZVPD single points by PySCF 2.15.1, in SMD water unless another continuum is named, on B3LYP-D4's structures, which a learned potential proposed, and with B3LYP-D4's vibrations. Any CCSD(T) is Psi4 1.11's DLPNO, with MP2's correction to the basis limit and ωB97M-V's solvation. The separate reactants are the cluster alone, and the etchant with its waters, each at 1 mol/L but for water, which is pure.", "Against eight measured equilibria, ωB97M-V's net reactions are 28 kJ/mol (109%) too favourable for the four in which HF replaces a borate's OH, and 6 (47%) off on average for the rest.", "Against the NBS tables (Wagman et al., J. Phys. Chem. Ref. Data 11, Suppl. 2, 1982), ωB97M-V in SMD hydrates a lone HF 14 kJ/mol (43%) too weakly, and a water 4 kJ/mol (16%) too strongly, which by itself makes the side with HF too high."], "members": [{"member": "Si(SiH₃)₂(OH)–H", "ωB97M-V": -107.1, "PBE0-D3(BJ)": -96.2, "r²SCAN-D4": -111.8, "LC-ωPBE-D3(BJ)": -101.3, "CCSD(T)": -104.6, "ωB97M-V in C-PCM": -111.8}, {"member": "Si(GeH₃)(SiH₃)(OH)–H", "ωB97M-V": -109.3, "PBE0-D3(BJ)": -98.3, "r²SCAN-D4": -113.9, "LC-ωPBE-D3(BJ)": -103.5, "CCSD(T)": -106.7, "ωB97M-V in C-PCM": -113.2}, {"member": "Si(SiH₃)(SnH₃)(OH)–H", "ωB97M-V": -108.0, "PBE0-D3(BJ)": -96.8, "r²SCAN-D4": -112.2, "LC-ωPBE-D3(BJ)": -102.0, "CCSD(T)": -104.6, "ωB97M-V in C-PCM": -111.5}, {"member": "Si(SiH₃)(CH₃)(OH)–H", "ωB97M-V": -121.9, "PBE0-D3(BJ)": -111.9, "r²SCAN-D4": -128.1, "LC-ωPBE-D3(BJ)": -116.5, "CCSD(T)": -119.6, "ωB97M-V in C-PCM": -126.5}, {"member": "Si(SiH₃)(NH₂)(OH)–H", "ωB97M-V": -125.7, "PBE0-D3(BJ)": -115.9, "r²SCAN-D4": -132.7, "LC-ωPBE-D3(BJ)": -120.7, "CCSD(T)": -123.8, "ωB97M-V in C-PCM": -130.3}, {"member": "Si(OSiH₃)(SiH₃)(OH)–H", "ωB97M-V": -127.2, "PBE0-D3(BJ)": -116.9, "r²SCAN-D4": -134.1, "LC-ωPBE-D3(BJ)": -120.7, "CCSD(T)": -125.9, "ωB97M-V in C-PCM": -132.3}, {"member": "Si(BH₃⁻)(SiH₃)(OH)–H", "ωB97M-V": -121.1, "PBE0-D3(BJ)": -110.6, "r²SCAN-D4": -125.8, "LC-ωPBE-D3(BJ)": -115.9, "CCSD(T)": -117.8, "ωB97M-V in C-PCM": -126.5}, {"member": "Si(SiH₃)(PH₂)(OH)–H", "ωB97M-V": -114.3, "PBE0-D3(BJ)": -104.2, "r²SCAN-D4": -120.5, "LC-ωPBE-D3(BJ)": -108.1, "CCSD(T)": -111.7, "ωB97M-V in C-PCM": -118.9}, {"member": "Si(AsH₂)(SiH₃)(OH)–H", "ωB97M-V": -113.5, "PBE0-D3(BJ)": -103.0, "r²SCAN-D4": -119.3, "LC-ωPBE-D3(BJ)": -107.2, "CCSD(T)": -110.7, "ωB97M-V in C-PCM": -117.2}], "agreement": {"margin": 4.0, "all methods": {"on_each_member's_sign": {"agree": 9, "disagree": 0}, "on_each_pair's_order": {"agree": 27, "disagree": 0, "too_close_to_tell": 9}}, "PBE0-D3(BJ) against ωB97M-V": {"on_each_member's_sign": {"agree": 9, "disagree": 0}, "on_each_pair's_order": {"agree": 29, "disagree": 0, "too_close_to_tell": 7}, "mean_difference": 10.5, "mean_absolute_difference_as_percent_of_the_mean_size": 9.0, "mean_absolute_difference_in_changes_between_members_as_percent_of_their_mean_size": 6.3}, "r²SCAN-D4 against ωB97M-V": {"on_each_member's_sign": {"agree": 9, "disagree": 0}, "on_each_pair's_order": {"agree": 29, "disagree": 0, "too_close_to_tell": 7}, "mean_difference": -5.59, "mean_absolute_difference_as_percent_of_the_mean_size": 4.8, "mean_absolute_difference_in_changes_between_members_as_percent_of_their_mean_size": 13.6}, "LC-ωPBE-D3(BJ) against ωB97M-V": {"on_each_member's_sign": {"agree": 9, "disagree": 0}, "on_each_pair's_order": {"agree": 28, "disagree": 0, "too_close_to_tell": 8}, "mean_difference": 5.8, "mean_absolute_difference_as_percent_of_the_mean_size": 5.0, "mean_absolute_difference_in_changes_between_members_as_percent_of_their_mean_size": 6.7}, "CCSD(T) against ωB97M-V": {"on_each_member's_sign": {"agree": 9, "disagree": 0}, "on_each_pair's_order": {"agree": 28, "disagree": 0, "too_close_to_tell": 8}, "mean_difference": 2.52, "mean_absolute_difference_as_percent_of_the_mean_size": 2.2, "mean_absolute_difference_in_changes_between_members_as_percent_of_their_mean_size": 8.2}, "ωB97M-V in C-PCM against ωB97M-V": {"on_each_member's_sign": {"agree": 9, "disagree": 0}, "on_each_pair's_order": {"agree": 27, "disagree": 0, "too_close_to_tell": 9}, "mean_difference": -4.46, "mean_absolute_difference_as_percent_of_the_mean_size": 3.8, "mean_absolute_difference_in_changes_between_members_as_percent_of_their_mean_size": 8.1}}}]}